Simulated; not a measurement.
{"formula": "YSc2CuAl3Ge2", "space_group": "Amm2", "property": "relaxed structure and formation energy", "method": {"name": "r²SCAN", "program": "dft", "known_error": "On alloys and other crystals with few anions or none in our tests, it missed measured formation enthalpies by 0.05 eV per atom and volumes by 1.5% on average. Its competing phases and elements may have used any of our builds. Put on one zero, their energies agreed within 0.13 meV per atom in nine of ten, but about one magnetic run in fifty ended in another state."}, "notes": ["A learned potential took the relaxation's first steps, and DFT finished it. No distortion of lower symmetry was looked for, except any that an order of spins or orbitals brings, so the crystal may be unstable against one.", "The hull is built from a list of measured and predicted phases of these elements, in the same method. Most of those were relaxed by a learned potential and then loosely by DFT, which in a few left the potential's cell as it was.", "In our tests the cohesive energies of 22 transition metals missed by 0.4 eV per atom on average, and a compound carries its elements' errors in proportion.", "The states at the Fermi level are averaged over about 0.1 eV.", "A label such as Al1 counts that element's sites, in the structure's order.", "Our list of phases has no other structure of this formula, so none was compared."], "values": {"formation_energy_eV_per_atom": -0.69, "energy_above_hull_meV_per_atom": 9, "cohesive_energy_eV_per_atom": 4.54, "band_gap_eV": 0.0, "states_at_fermi_level_per_eV_per_atom": 0.41, "unenhanced_sommerfeld_coefficient_mJ_per_K2_per_mol_of_atoms": 0.97, "density_g_per_cm3": 4.81, "volume_Å3_per_atom": 17.99, "magnetic_order": "none", "dimensions_of_bonding": 3, "is_polar": true, "nearest_neighbours_Å": {"Cu–Al": 2.51, "Al–Ge": 2.61, "Sc–Cu": 2.7, "Y–Cu": 2.84}, "neighbours": {"Y": "1 Cu at 2.84 Å, 4 Ge at 2.94 Å, 6 Al (4 at 3.15 and 2 at 3.16 Å) and 4 Sc (2 at 3.59 and 2 at 3.60 Å)", "Sc": "1 Cu at 2.70 Å, 4 Ge (2 at 2.86 and 2 at 2.88 Å), 6 Al (2 at 3.09, 2 at 3.14 and 2 at 3.20 Å), 2 Sc at 3.57 Å and 2 Y at 3.59 and 3.60 Å", "Cu": "6 Al (2 at 2.51 and 4 at 2.60 Å), 2 Sc at 2.70 Å and 1 Y at 2.84 Å", "Al1": "2 Cu at 2.51 Å, 2 Ge at 2.70 Å, 2 Al at 2.75 Å, 4 Sc at 3.14 Å and 2 Y at 3.16 Å", "Al2": "2 Cu at 2.60 Å, 2 Ge at 2.61 and 2.70 Å, 2 Al at 2.75 and 2.79 Å, 4 Sc (2 at 3.09 and 2 at 3.20 Å) and 2 Y at 3.15 Å", "Ge": "3 Al (1 at 2.61 and 2 at 2.70 Å), 4 Sc (2 at 2.86 and 2 at 2.88 Å) and 2 Y at 2.94 Å"}, "shortest_distances_of_other_pairs_Å": {"Ge–Ge": 3.85}, "lowest_mixture_of_other_formulas": [{"formula": "Sc3CuAl3Ge2", "space_group": "P-62m", "share_of_atoms": 0.667, "formation_energy_eV_per_atom": -0.684, "structure_is_from": "Alexandria"}, {"formula": "Y3CuAl3Ge2", "space_group": "P-62m", "share_of_atoms": 0.333, "formation_energy_eV_per_atom": -0.73, "structure_is_from": "Alexandria"}], "energy_above_that_mixture_meV_per_atom": 9}, "structure": {"cell": {"a": 4.033, "b": 11.861, "c": 6.768}, "sites": [["Y", "2a", 0, 0, 0], ["Sc", "4d", 0, 0.202, 0.3952], ["Cu", "2a", 0, 0, 0.5803], ["Al", "2b", 0.5, 0, 0.3588], ["Al", "4e", 0.5, 0.1176, 0.7089], ["Ge", "4e", 0.5, 0.1722, 0.0969]], "relaxed_in": "r²SCAN", "before_relaxation": {"source": "a calculated one from the Open Quantum Materials Database", "space_group": "Amm2", "cell": {"a": 4.05, "b": 11.918, "c": 6.8}, "sites": [["Y", "2a", 0, 0, 0], ["Sc", "4d", 0, 0.202, 0.3937], ["Cu", "2a", 0, 0, 0.5817], ["Al", "2b", 0.5, 0, 0.3577], ["Al", "4e", 0.5, 0.1183, 0.7087], ["Ge", "4e", 0.5, 0.172, 0.0957]]}}, "notes_on_the_results": {"notes": ["The formation energy is relative to hcp Y (ferromagnetic in r²SCAN, unlike the real metal; the moments lower that metal by about 40 meV per Y atom), hcp Sc (ferromagnetic in r²SCAN, unlike the real metal; the moments lower that metal by about 40 meV per Sc atom), fcc Cu, fcc Al and diamond Ge.", "No lower state came from starting with parallel or opposed spins."]}, "run_times": {"relaxation_and_ground_state": ["The learned potential PET-MAD, first guess at the structure, which DFT may not use (9 atoms): 12 s on 4 vCPUs (AMD EPYC).", "r²SCAN single point, 9 runs (9 atoms): from 8 s (224 k-points, light settings) to 26 s (540 k-points) on 4 vCPUs, summing to 2.3 min.", "r²SCAN single point, 5 runs (spin-polarised, light settings): from 12 s (9 atoms, 224 k-points) to 26 s (18 atoms, 162 k-points) on 16 vCPUs (AMD EPYC), summing to 89 s.", "r²SCAN relaxation (9 atoms, 240 k-points, 5 steps): 15 s on 16 vCPUs (AMD EPYC).", "r²SCAN single point with band energies (9 atoms, 288 k-points, bands at 237 k-points): 10 s on 16 vCPUs (AMD EPYC).", "Together these used 41 vCPU-minutes."]}}